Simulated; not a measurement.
{"formula": "BaSr3Ti4O12", "space_group": "I4mm", "property": "shifts of the vibrations at Γ with pressure", "method": {"name": "harmonic modes at Γ, from force constants by perturbation theory in r²SCAN, in cells with 2% less and more volume, with the shape and atoms relaxed", "program": "The DFT code, with our own scripts for the modes and their slopes", "known_error": "In our tests on 14 insulators without moments, half of 62 measured slopes, all under 10 cm⁻¹ per GPa, were met within 0.4, and nine in ten within 1.1."}, "notes": ["A Grüneisen parameter is −d ln ν/d ln V, and a slope is that times the frequency over the bulk modulus, both at zero pressure and 0 K.", "A line whose frequency is imaginary or zero is given no shift.", "In our tests, two codes' Grüneisen parameters differed by up to 0.15 for lines above 170 cm⁻¹, and mostly by up to 0.4 for those from 90 to 150, and none under 90 was compared. For a line near 90 cm⁻¹ that pressure softens fast, they were −5.9 and −4.4.", "Polar modes are taken at their transverse frequencies.", "A negative frequency is an imaginary one.", "The remaining notes are on the crystal's structure and ground state.", "The gap in r²SCAN is typically 20 to 30% too narrow, by our tests."], "caution": "Some of these results are doubtful; see the notes after them.", "values": {"highest_mode_slope_cm-1_per_GPa": null, "highest_mode_gruneisen_parameter": null, "least_gruneisen_parameter_of_modes_from_50_cm-1": null, "modes": [{"frequency_cm-1": -68, "symmetry": "E", "allowed_in": "Raman and infrared", "gruneisen_parameter": null, "slope_cm-1_per_GPa": null, "kinetic_energy_and_motion": "O 62%, Ti 33%; stretches Ti–O"}, {"frequency_cm-1": 56, "symmetry": "B1", "allowed_in": "Raman", "gruneisen_parameter": null, "slope_cm-1_per_GPa": null, "kinetic_energy_and_motion": "O 93%"}, {"frequency_cm-1": 79, "symmetry": "A2", "allowed_in": "neither Raman nor infrared", "gruneisen_parameter": null, "slope_cm-1_per_GPa": null, "kinetic_energy_and_motion": "Ti 99%; stretches Ti–O"}, {"frequency_cm-1": 103, "symmetry": "A1", "allowed_in": "Raman and infrared", "gruneisen_parameter": null, "slope_cm-1_per_GPa": null, "kinetic_energy_and_motion": "Sr 93%"}, {"frequency_cm-1": 106, "symmetry": "B2", "allowed_in": "Raman", "gruneisen_parameter": null, "slope_cm-1_per_GPa": null, "kinetic_energy_and_motion": "Ti 98%; stretches Ti–O"}, {"frequency_cm-1": 106, "symmetry": "E", "allowed_in": "Raman and infrared", "gruneisen_parameter": null, "slope_cm-1_per_GPa": null, "kinetic_energy_and_motion": "Sr 90%"}, {"frequency_cm-1": 108, "symmetry": "A1", "allowed_in": "Raman and infrared", "gruneisen_parameter": null, "slope_cm-1_per_GPa": null, "kinetic_energy_and_motion": "Sr 46%, Ba 39%"}, {"frequency_cm-1": 110, "symmetry": "B1", "allowed_in": "Raman", "gruneisen_parameter": null, "slope_cm-1_per_GPa": null, "kinetic_energy_and_motion": "Sr 87%"}, {"frequency_cm-1": 112, "symmetry": "E", "allowed_in": "Raman and infrared", "gruneisen_parameter": null, "slope_cm-1_per_GPa": null, "kinetic_energy_and_motion": "Sr 93%"}, {"frequency_cm-1": 119, "symmetry": "E", "allowed_in": "Raman and infrared", "gruneisen_parameter": null, "slope_cm-1_per_GPa": null, "kinetic_energy_and_motion": "Ba 49%, Sr 41%"}, {"frequency_cm-1": 140, "symmetry": "B1", "allowed_in": "Raman", "gruneisen_parameter": null, "slope_cm-1_per_GPa": null, "kinetic_energy_and_motion": "O 97%"}, {"frequency_cm-1": 143, "symmetry": "A1", "allowed_in": "Raman and infrared", "gruneisen_parameter": null, "slope_cm-1_per_GPa": null, "kinetic_energy_and_motion": "O 89%"}, {"frequency_cm-1": 150, "symmetry": "A1", "allowed_in": "Raman and infrared", "gruneisen_parameter": null, "slope_cm-1_per_GPa": null, "kinetic_energy_and_motion": "O 46%, Ba 34%"}, {"frequency_cm-1": 162, "symmetry": "E", "allowed_in": "Raman and infrared", "gruneisen_parameter": null, "slope_cm-1_per_GPa": null, "kinetic_energy_and_motion": "Ti 41%, Sr 29%, Ba 17%"}, {"frequency_cm-1": 203, "symmetry": "B2", "allowed_in": "Raman", "gruneisen_parameter": null, "slope_cm-1_per_GPa": null, "kinetic_energy_and_motion": "Ti 99%"}, {"frequency_cm-1": 249, "symmetry": "A1", "allowed_in": "Raman and infrared", "gruneisen_parameter": null, "slope_cm-1_per_GPa": null, "kinetic_energy_and_motion": "Ti 67%, O 29%; stretches Ti–O"}, {"frequency_cm-1": 259, "symmetry": "E", "allowed_in": "Raman and infrared", "gruneisen_parameter": null, "slope_cm-1_per_GPa": null, "kinetic_energy_and_motion": "O 78%, Ti 19%"}, {"frequency_cm-1": 262, "symmetry": "B1", "allowed_in": "Raman", "gruneisen_parameter": null, "slope_cm-1_per_GPa": null, "kinetic_energy_and_motion": "O 95%"}, {"frequency_cm-1": 263, "symmetry": "E", "allowed_in": "Raman and infrared", "gruneisen_parameter": null, "slope_cm-1_per_GPa": null, "kinetic_energy_and_motion": "O 86%"}, {"frequency_cm-1": 272, "symmetry": "A1", "allowed_in": "Raman and infrared", "gruneisen_parameter": null, "slope_cm-1_per_GPa": null, "kinetic_energy_and_motion": "O 79%, Ti 18%"}, {"frequency_cm-1": 283, "symmetry": "E", "allowed_in": "Raman and infrared", "gruneisen_parameter": null, "slope_cm-1_per_GPa": null, "kinetic_energy_and_motion": "O 82%, Ti 16%"}, {"frequency_cm-1": 290, "symmetry": "B1", "allowed_in": "Raman", "gruneisen_parameter": null, "slope_cm-1_per_GPa": null, "kinetic_energy_and_motion": "O 78%, Ti 21%"}, {"frequency_cm-1": 324, "symmetry": "A2", "allowed_in": "neither Raman nor infrared", "gruneisen_parameter": null, "slope_cm-1_per_GPa": null, "kinetic_energy_and_motion": "O 100%"}, {"frequency_cm-1": 328, "symmetry": "E", "allowed_in": "Raman and infrared", "gruneisen_parameter": null, "slope_cm-1_per_GPa": null, "kinetic_energy_and_motion": "O 99%"}, {"frequency_cm-1": 346, "symmetry": "B2", "allowed_in": "Raman", "gruneisen_parameter": null, "slope_cm-1_per_GPa": null, "kinetic_energy_and_motion": "O 100%"}, {"frequency_cm-1": 349, "symmetry": "E", "allowed_in": "Raman and infrared", "gruneisen_parameter": null, "slope_cm-1_per_GPa": null, "kinetic_energy_and_motion": "O 100%"}, {"frequency_cm-1": 405, "symmetry": "E", "allowed_in": "Raman and infrared", "gruneisen_parameter": null, "slope_cm-1_per_GPa": null, "kinetic_energy_and_motion": "O 64%, Ti 33%; stretches Ti–O"}, {"frequency_cm-1": 414, "symmetry": "B2", "allowed_in": "Raman", "gruneisen_parameter": null, "slope_cm-1_per_GPa": null, "kinetic_energy_and_motion": "O 98%; stretches Ti–O"}, {"frequency_cm-1": 436, "symmetry": "A2", "allowed_in": "neither Raman nor infrared", "gruneisen_parameter": null, "slope_cm-1_per_GPa": null, "kinetic_energy_and_motion": "O 99%; stretches Ti–O"}, {"frequency_cm-1": 465, "symmetry": "A1", "allowed_in": "Raman and infrared", "gruneisen_parameter": null, "slope_cm-1_per_GPa": null, "kinetic_energy_and_motion": "Ti 64%, O 33%"}, {"frequency_cm-1": 466, "symmetry": "B1", "allowed_in": "Raman", "gruneisen_parameter": null, "slope_cm-1_per_GPa": null, "kinetic_energy_and_motion": "O 97%"}, {"frequency_cm-1": 471, "symmetry": "A1", "allowed_in": "Raman and infrared", "gruneisen_parameter": null, "slope_cm-1_per_GPa": null, "kinetic_energy_and_motion": "O 92%"}, {"frequency_cm-1": 471, "symmetry": "E", "allowed_in": "Raman and infrared", "gruneisen_parameter": null, "slope_cm-1_per_GPa": null, "kinetic_energy_and_motion": "Ti 72%, O 24%"}, {"frequency_cm-1": 472, "symmetry": "A2", "allowed_in": "neither Raman nor infrared", "gruneisen_parameter": null, "slope_cm-1_per_GPa": null, "kinetic_energy_and_motion": "O 100%; stretches Ti–O"}, {"frequency_cm-1": 479, "symmetry": "A1", "allowed_in": "Raman and infrared", "gruneisen_parameter": null, "slope_cm-1_per_GPa": null, "kinetic_energy_and_motion": "O 97%"}, {"frequency_cm-1": 480, "symmetry": "B2", "allowed_in": "Raman", "gruneisen_parameter": null, "slope_cm-1_per_GPa": null, "kinetic_energy_and_motion": "O 99%; stretches Ti–O"}, {"frequency_cm-1": 480, "symmetry": "B1", "allowed_in": "Raman", "gruneisen_parameter": null, "slope_cm-1_per_GPa": null, "kinetic_energy_and_motion": "Ti 66%, O 30%"}, {"frequency_cm-1": 517, "symmetry": "E", "allowed_in": "Raman and infrared", "gruneisen_parameter": null, "slope_cm-1_per_GPa": null, "kinetic_energy_and_motion": "O 98%; stretches Ti–O"}, {"frequency_cm-1": 543, "symmetry": "A1", "allowed_in": "Raman and infrared", "gruneisen_parameter": null, "slope_cm-1_per_GPa": null, "kinetic_energy_and_motion": "O 99%; stretches Ti–O"}, {"frequency_cm-1": 560, "symmetry": "E", "allowed_in": "Raman and infrared", "gruneisen_parameter": null, "slope_cm-1_per_GPa": null, "kinetic_energy_and_motion": "O 68%, Ti 31%; stretches Ti–O"}, {"frequency_cm-1": 783, "symmetry": "B2", "allowed_in": "Raman", "gruneisen_parameter": null, "slope_cm-1_per_GPa": null, "kinetic_energy_and_motion": "O 100%; stretches Ti–O"}, {"frequency_cm-1": 792, "symmetry": "E", "allowed_in": "Raman and infrared", "gruneisen_parameter": null, "slope_cm-1_per_GPa": null, "kinetic_energy_and_motion": "O 97%; stretches Ti–O"}], "bulk_modulus_GPa": 146, "percent_change_of_axes_for_1_percent_of_volume": {"a": 0.2, "c": 0.61}}, "structure": {"cell": {"a": 7.844, "c": 7.927}, "sites": [["Ba", "2a", 0, 0, 0.0004], ["Sr", "2a", 0, 0, 0.4955], ["Sr", "4b", 0, 0.5, 0.4962], ["Ti", "8c", 0.2497, 0.2497, 0.744], ["O", "8c", 0.2472, 0.2472, 0.5089], ["O", "8d", 0.2512, 0, 0.2589], ["O", "8d", 0.2527, 0, 0.7565]], "relaxed_in": "r²SCAN", "starting_structure": "an ordered model of a disordered alloy, made by putting other elements into a structure from the Materials Project or the Crystallography Open Database and relaxing it with the learned potential PET-OMat"}, "ground_state": {"method": "r²SCAN", "program": "dft", "energy_above_hull_meV_per_atom": 5, "magnetic_order": "none"}, "notes_on_the_results": {"notes": ["The line at 560 cm⁻¹ moves too unevenly on the two sides to have a single slope. Squeezing and stretching give Grüneisen parameters of −1.69 and −0.86. Any other figure for such a line is the mean of the two sides', and counts as no value.", "An imaginary frequency means that in r²SCAN the crystal would distort along that vibration. Moving the atoms along the vibration at 68i cm⁻¹ would lower the space group to Cm, or further, depending on how its components are combined.", "No shift counts as a value, since the structure is unstable as calculated.", "Its harmonic spectrum, by frozen waves, has a mode of 67i cm⁻¹ at Γ, so the crystal may distort at 0 K, and all of this is for the undistorted structure."]}, "run_times": {"this_property": ["r²SCAN relaxation in a fixed cell, 7 runs (20 atoms, 192 k-points): from 19 s (4 steps) to 29 s (6 steps) on 16 vCPUs (AMD EPYC), summing to 2.5 min.", "r²SCAN DFPT Γ-point phonons with their ground state, 3 runs (20 atoms, 4×4×4 k-mesh): 44 to 46 s each on 16 vCPUs (AMD EPYC), summing to 2.2 min.", "Together these used 77 vCPU-minutes."]}}